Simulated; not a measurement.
{"formula": "LiHSO4", "space_group": "P2_1/c", "property": "dielectric response", "method": {"name": "r²SCAN perturbation theory for the field, and r²SCAN+rVV10 finite displacements for the vibrations, at 0 K", "program": "dft"}, "notes": ["Harmonic stretches of bonds to H lie several per cent above the real ones.", "Any group that turns in the real crystal, and would add to the static permittivity, is held here in one orientation.", "The indices and the reflectance, at normal incidence, hold well below the gap and above the vibrations, and the polarisability is by Clausius and Mossotti's relation. A single permittivity is a mean over directions, and the single index and the reflectance follow from the mean electronic permittivity. The principal indices are listed lowest first, and the birefringence is their spread.", "Tensors have x along a and y in the plane of a and b, and a Born tensor is that of the atom at its site's listed position, with a row for each direction of the field. An element's sites are numbered in the structure's order.", "The listed frequencies are harmonic, at Γ and transverse, with each degenerate set given once. Stability away from Γ wasn't calculated.", "The remaining notes are on the crystal's structure and ground state.", "The gap in r²SCAN+rVV10 is typically 20 to 30% too narrow, by our tests."], "structure": {"cell": {"a": 4.928, "b": 7.199, "c": 8.564, "beta": 92.77}, "sites": [["Li", "4e", 0.0128, 0.1978, 0.0047], ["H", "4e", 0.3426, 0.6165, 0.2684], ["S", "4e", 0.2901, 0.5164, 0.7887], ["O", "4e", 0.1793, 0.5083, 0.6265], ["O", "4e", 0.1937, 0.1336, 0.3825], ["O", "4e", 0.2506, 0.7001, 0.8582], ["O", "4e", 0.3955, 0.0024, 0.7165]], "relaxed_in": "r²SCAN+rVV10", "starting_structure": "a calculated one from the Materials Project"}, "values": {"static_permittivity": 4.73, "electronic_permittivity": 2.25, "ionic_permittivity": 2.48, "refractive_index": 1.5, "principal_refractive_indices": [1.481, 1.488, 1.531], "birefringence": 0.05, "reflectance_below_the_gap": 0.04, "electronic_polarisability_Å3_per_formula_unit": 5.33, "static_permittivity_tensor": [[4.34, 0, 0.39], [0, 5.47, 0], [0.39, 0, 4.39]], "electronic_permittivity_tensor": [[2.21, 0, -0.01], [0, 2.34, 0], [-0.01, 0, 2.2]], "born_charges_e": [{"site": "Li", "mean": 1.17, "tensor": [[1.07, 0.04, -0.03], [0.01, 1.17, -0.01], [-0.02, -0.06, 1.26]]}, {"site": "H", "mean": 0.79, "tensor": [[0.56, -0.54, -0.27], [-0.37, 1.34, 0.52], [-0.12, 0.3, 0.48]]}, {"site": "S", "mean": 3.35, "tensor": [[3.28, 0.16, 0.17], [-0.32, 3.5, 0.13], [0.03, -0.08, 3.28]]}, {"site": "O1", "mean": -1.36, "tensor": [[-1.08, -0.03, -0.52], [0.02, -1.06, -0.04], [-0.43, -0.03, -1.95]]}, {"site": "O2", "mean": -1.28, "tensor": [[-1.09, 0.43, 0.26], [0.32, -1.52, -0.45], [0.27, -0.54, -1.25]]}, {"site": "O3", "mean": -1.42, "tensor": [[-0.93, -0.06, 0.18], [0.12, -2.25, -0.25], [0.17, -0.24, -1.08]]}, {"site": "O4", "mean": -1.25, "tensor": [[-1.82, -0.43, 0.21], [-0.51, -1.18, 0.26], [0.11, 0.14, -0.74]]}], "infrared_active_frequencies_cm-1": [80, 93, 100, 121, 128, 144, 180, 199, 217, 318, 332, 359, 371, 408, 428, 440, 471, 479, 525, 561, 572, 590, 599, 614, 629, 820, 832, 902, 904, 1053, 1081, 1156, 1174, 1278, 1289, 1316, 1319, 2962, 3027], "permittivity_that_each_adds": [0.02, 0.03, 0.0, 0.05, 0.03, 0.07, 0.01, 0.42, 0.07, 0.52, 0.01, 0.09, 0.08, 0.01, 0.0, 0.1, 0.14, 0.17, 0.05, 0.02, 0.08, 0.01, 0.01, 0.0, 0.0, 0.02, 0.0, 0.01, 0.05, 0.04, 0.07, 0.03, 0.07, 0.06, 0.03, 0.01, 0.02, 0.05, 0.02], "other_optical_frequencies_cm-1": [64, 78, 89, 98, 111, 118, 129, 147, 152, 153, 201, 209, 306, 310, 371, 406, 417, 433, 446, 452, 457, 499, 565, 573, 588, 611, 644, 645, 828, 834, 897, 898, 1052, 1086, 1171, 1214, 1270, 1311, 1316, 1317, 2958, 3055], "highest_polar_longitudinal_frequency_cm-1": 3068}, "ground_state": {"method": "r²SCAN+rVV10", "program": "dft", "energy_above_hull_meV_per_atom": 0, "magnetic_order": "none"}, "notes_on_the_results": {"notes": ["Light that passes straight through the layers has indices of 1.483 and 1.531, which differ by 0.048.", "For a field straight across the layers the static permittivity is 4.38. Of the 2.48 that the ions add to the mean permittivity, 0.52 comes from the vibration at 318 cm⁻¹ (kinetic energy 85% Li and 13% O) and 0.42 from that at 199 cm⁻¹ (84% O). The polar vibrations' mean frequency, weighted by what each adds and taken over inverse squares, is 282 cm⁻¹. That leaves out those under 121 cm⁻¹, which together add only 0.06.", "The lowest optical vibration's kinetic energy is 70% O and 24% S, and the highest one's 93% H.", "The structure's symmetry forbids piezoelectricity."], "on_the_method": {"known_error": "In our tests against measurements, in r²SCAN, electronic permittivities of main-group and closed-shell compounds were typically 4% too high (65 crystals), and static ones under 20 were 4% off (85, mostly measured at room temperature), but no tested crystal was molecular or hydrogen-bonded."}}, "run_times": {"this_property": ["r²SCAN+rVV10 finite-difference Γ-point phonons with their ground state (28 atoms, 36 k-points): 2.9 min on 16 vCPUs (AMD EPYC).", "r²SCAN DFPT permittivity and Born charges with their ground state (28 atoms, 36 k-points, further k-points of its own for the field's response): 16 s on 16 vCPUs (AMD EPYC).", "Together these used 50 vCPU-minutes."]}}